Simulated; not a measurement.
{"title": "Electromigration: the electrons' wind on dissolved In as it jumps into a vacancy of Ru", "method": "Plane-wave PAW DFT, at 570 eV with a Fermi–Dirac smearing of 0.1 eV and no spin–orbit coupling, in a cell of 72 sites at the cold lattice. r²SCAN relaxed this named jump's ends, from shaken starts, and its path, by a nudged elastic band of five images, and searched its start and top for lower electronic states. Other routes through the crystal weren't searched here. On a spline through that band, and with no further relaxation, 9 images (half of them by symmetry) gave self-consistent Hamiltonians on 6×6×6 k-points, which the program projected on s, p and d orbitals on 2×2×2. The highest energy is that of a parabola through the top three. The wind is from our own script, and not from that program. It sets each Hamiltonian into the infinite crystal, solves for the scattered waves at the Fermi level (broadened by 0.06 eV) to all orders, fills them as a current would with one relaxation time for all, and sums their work on the atom and its yielding neighbours. Between images it interpolates the Hamiltonians by a cubic, and takes more points of that wherever the force peaks. PBEsol, RPBE and LAK take the same path, scaled to each one's own volume of the crystal, and start from the same spin state. This is a jump in the bulk, whereas atoms in a thin line mostly move along its boundaries and faces. LAK's energies aren't given.", "our tests": "From cells of 64 sites to ones of 108 or 125, r²SCAN's K changed by 1 to 11% for the own atoms of Al, Cu and Mo, by 9 µΩ·cm (over half of a value near zero) for Rh's, and by 40% for Ni in NiAl. From about 100 sites to twice as many, it changed by 7% for that jump and by 4% for one of Al in CuAl2. Twice as many images changed it by 2% or less for Mn in Cu and Nb in Al3Nb, by 3 and 12 µΩ·cm (17% and nearly all, of values near zero) for Ir in IrAl and Rh in RhSi, and by 6 to 48% for Co in Cu, Rh, Ir, W and Co2Si, whose electronic state seems to switch on the way. A band of 11 images changed it by at most 5% in five crooked jumps, and twice the broadening raised Mo's by 11%. On unrelaxed jumps in PBEsol, a rough second route through the program's own linear response gave the force at the top within about 15% in Cu and Al and 35% in Mo. The single relaxation time is untested, and matters most where electrons and holes nearly cancel.", "lab check": "This method missed its lab check. Against 14 firmly measured effective charges times resistivities, nearly all in noble or simple metals, the main method had the wrong sign in 1 (sodium, whose cold cell distorted), and erred by a factor of 1.7 on average, with a wrong sign counted as tenfold. Against 14 less certain ones it had the wrong sign in 4, and the factor was 3.3. In transition metals its sign was wrong in 3 of 4. Most measurements include the direct force, and laboratories differ severalfold. We found none for Ru, Mo, Rh, Ir, W or a compound.", "host": {"formula": "Ru", "structure": "hcp", "space group": "P6_3/mmc (194)", "a, b and c in r²SCAN, Å": [2.705, 2.705, 4.264]}, "jump": {"sites": "from the Ru site to another", "length, Å": 2.64, "in units of a, b and c": [0.33, 0.67, 0.5], "its path, in r²SCAN": "With its copies this jump leads through the whole crystal."}, "result": {"about": "K is the current's work over the whole jump, divided by the jump's length, the charge e and the current density. It's negative where the atom is pushed along the electrons' flow, towards the anode, and K over the metal's resistivity is the wind's part of this jump's effective charge Z*. The field's direct force isn't in it. An element's measured Z* combines all the jumps that carry it through the crystal, and a solute's also has the flow of vacancies around it.", "the wind's coefficient K, in µΩ·cm, for a current along the jump": {"r²SCAN": 70, "PBEsol": 70, "RPBE": 72, "LAK": 71}, "K with the Fermi level 0.05 eV lower and higher, in r²SCAN": [72, 69], "direction": "As calculated, with the current along the jump, the wind pushes it against the electrons' flow in each method, and their range is 3% of their mean. K's real sign may be the opposite, since this method often had the wrong sign against the few, uncertain measurements in transition metals.", "K for other currents, over the jump's length in their direction, in r²SCAN": {"along c": 80, "across c": 52}, "the size of its mean force at 10 MA/cm², in r²SCAN, eV/µm": 0.07, "the highest energy over the start, with no current, eV": {"r²SCAN": 0.89, "PBEsol": 0.91, "RPBE": 0.78}, "rates": {"about": "The common logarithm of (kT/h) exp(−E/kT), per second, for this jump once the vacancy is there, with the highest energy as E. The prefactor is assumed, so it may be a power of ten or two off. In our tests, larger cells changed such barriers by up to 7%, or by up to about 2.5 powers of ten at 105 °C.", "105 °C": {"r²SCAN": 1.0, "PBEsol": 0.8, "RPBE": 2.5}, "400 °C": {"r²SCAN": 6.5, "PBEsol": 6.3, "RPBE": 7.3}}}, "along the path, in r²SCAN": {"the atom's progress along the jump at each image, Å": [0.17, 0.43, 0.71, 1.02, 1.32, 1.62, 1.93, 2.21, 2.48], "energy at each image, eV": [0.0, 0.15, 0.48, 0.78, 0.89, 0.78, 0.48, 0.15, 0.0], "K in each stretch between images, µΩ·cm": [91, 88, 77, 69, 69, 77, 88, 91], "its nearest atoms in r²SCAN, Å": {"at the start": ["2 Ru at 2.67", "2 Ru at 2.70", "2 Ru at 2.75", "1 Ru at 2.77", "4 Ru at 2.83"], "at the top": ["4 Ru at 2.53", "4 Ru at 3.00"]}, "the whole defect's resistivity, µΩ·cm per at.%": {"by our script, with Ziman's formula, along the jump": {"at the start": 10.7, "at the middle image": 11.5}, "at the start, as a mean over directions": {"by that formula": 12.2, "by the program's own solver, in r²SCAN": 11.9}}}, "series": ["The electrons' wind on dissolved In in conductors for wiring", "The electrons' wind on atoms that jump 2.64 Å into a vacancy of Ru"], "structures, in r²SCAN": {"crystal": {"primitive vectors, Å": [[2.7045, 0.0, 0.0], [-1.3523, 2.3422, 0.0], [0.0, 0.0, 4.2635]], "atoms, Å": ["Ru 0 1.5615 1.0659", "Ru 1.3523 0.7807 3.1976"], "supercell, in primitive vectors": [[2, 4, 0], [-4, -2, 0], [0, 0, 3]]}, "the jump's two sites, Å": [[0.0, 1.5615, 1.0659], [0.0, 3.1229, 3.1976]], "the atom and its nearest at the start, from its first site": ["In 0 0.092 0.14", "Ru -1.392 -0.817 2.227", "Ru 1.392 -0.817 2.227", "Ru 1.37 2.408 -0.016", "Ru -1.37 2.408 -0.016", "Ru -2.747 0.015 0.014", "Ru 2.747 0.015 0.014", "Ru 0 1.589 -2.187", "Ru -1.361 -0.784 -2.176", "Ru 1.368 -2.377 0.002", "Ru 1.361 -0.784 -2.176", "Ru -1.369 -2.377 0.002", "Ru 2.692 1.562 2.138", "Ru -2.693 1.562 2.138", "Ru 0 -3.117 2.139", "Ru 2.7 1.564 -2.123", "Ru -2.7 1.564 -2.123", "Ru 0 -3.115 -2.123", "Ru 0 0.022 4.269", "Ru 0 0.003 -4.257"], "the atom and its nearest at the top, from its first site": ["In 0 0.781 1.066", "Ru 1.449 2.478 -0.118", "Ru -1.449 -0.917 2.25", "Ru 1.449 -0.917 2.25", "Ru -1.449 2.478 -0.118", "Ru -2.692 0.021 -0.006", "Ru 2.692 1.54 2.138", "Ru -2.692 1.54 2.138", "Ru 2.692 0.021 -0.006", "Ru 0 -0.007 4.275", "Ru 0 1.568 -2.143", "Ru 1.349 -2.329 -0.003", "Ru -1.349 3.891 2.135", "Ru 1.349 3.891 2.135", "Ru -1.349 -2.329 -0.003", "Ru 1.321 2.311 4.256", "Ru -1.321 -0.75 -2.124", "Ru 1.321 -0.75 -2.124", "Ru -1.321 2.311 4.256", "Ru 0 4.689 0.003", "Ru 0 -3.127 2.129"]}, "run_times": ["r²SCAN relaxation of the perfect crystal (2 atoms): 9 s on 8 vCPUs (AMD EPYC).", "r²SCAN relaxations and nudged elastic band in the DFT code (71 atoms): 5,654 s on 16 vCPUs (Intel Xeon 6975P-C).", "r²SCAN single points along a jump, with their models in local orbitals, in the DFT code (71 atoms): 5,836 s on 16 vCPUs (Intel Xeon).", "PBEsol stresses of the perfect crystal, for its volume, in the DFT code (2 atoms): 14 s on 8 vCPUs (AMD EPYC).", "PBEsol single points along a jump, with their models in local orbitals, in the DFT code (71 atoms): 2,261 s on 16 vCPUs (Intel Xeon 6975P-C).", "RPBE stresses of the perfect crystal, for its volume, in the DFT code (2 atoms): 15 s on 8 vCPUs (AMD EPYC).", "RPBE single points along a jump, with their models in local orbitals, in the DFT code (71 atoms): 1,975 s on 16 vCPUs (Intel Xeon).", "LAK stresses of the perfect crystal, for its volume, in the DFT code (2 atoms): 19 s on 8 vCPUs (AMD EPYC).", "LAK single points along a jump, with their models in local orbitals, in the DFT code (71 atoms): 1,327 s on 16 vCPUs (AMD EPYC 9R45).", "r²SCAN residual resistivity in the DFT code, in which at least one calculation stopped for want of memory: 730 s on 16 vCPUs (AMD EPYC 9755).", "r²SCAN residual resistivity in the DFT code (71 atoms): 23 s on one H100."]}